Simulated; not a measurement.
{"material": "A free film of tetragonal (P4₂/nmc) Hf0.5Zr0.5O2 with (112) faces, 8 layers of cations thick, at its crystal's own lattice, with 1 × (H2O taken up) on each face of the cell", "series": ["A free film of tetragonal (P4₂/nmc) Hf0.5Zr0.5O2 with (112) faces, 8 layers of cations thick, at its crystal's own lattice, with both faces ended alike. What changes is the ending.", "A free film of a compound in the phase tetragonal (P4₂/nmc) with (112) faces, 8 layers of cations thick, at its crystal's own lattice, with 1 × (H2O taken up) on each face of the cell. What changes is the compound.", "A free film of Hf0.5Zr0.5O2 with faces that come from the fluorite cube's {110}, 8 layers of cations thick, at its crystal's own lattice, with 1 × (H2O taken up) on each face of the cell. What changes is the phase and its face.", "A free film of tetragonal (P4₂/nmc) Hf0.5Zr0.5O2 with (112) faces, 8 layers of cations thick, at its crystal's own lattice, with n × (H2O taken up) on each face of the cell. What changes is the number n."], "method": "Plane-wave PAW DFT in VASP 6.6.1, with static nuclei and a 600 eV cutoff, on a neutral periodic film of Hf8Zr8O34H4 with 14 Å of vacuum and a dipole correction. It was cut from the crystal's r²SCAN+rVV10 structure (indexed on a cell of 3.580, 3.580 and 5.181 Å at 90.0°, 90.0° and 90.0°), with a face of 5.062 × 7.243 Å at 90.0°. Hf and Zr fill alternate planes, which cross the film. Energies are on a 2×1 k-mesh that is shifted off Γ. Levels are on a 2×2 one with Γ, which can miss a band's edge, and so are HSE06's energies, as differences from r²SCAN+rVV10's. One-shot HSE06 is HSE06's energy and levels on r²SCAN+rVV10's orbitals, without self-consistency. There is no vibrational energy, substrate or electrode. The learned potential PET-MAD, with an electrostatic term of ours, relaxed 453 arrangements of a face on 1 cut of the crystal, with the inside held, and then 48 whole films. It also relaxed 11 starts made from the forms that like films take at another thickness or strain, in a smaller cell or in a like compound, or from its own with Hf and Zr exchanged. With steps from PET-MAD, r²SCAN+rVV10 relaxed 4 structures, and this is the lowest that keeps the phase. The others ended +0.01, +0.08 and -0.17 eV from it. No larger cell was searched, and no other phase unless this film or a like one fell into it. Every atom was free, with no symmetry. The other functionals' values are single points on that structure and on its crystal's. By our own marks, a film keeps its phase if at most a twentieth of its middle layers' bonds break, as few are new, and as vectors they lie within 0.3 Å of the crystal's on average, and keep 40% of the differences between their lengths. A bond that moves by over 1.2 Å counts as broken.", "known_errors": ["r²SCAN+rVV10's adsorption energies of water, with no vibrations, against 10 heats measured on oxides' powders: 39% off on average (our mark is 25%), and 10 are too large in size; the changes between them are 59% off (mark 50%), and 26 of 33 go the right way. This missed our marks.", "r²SCAN+rVV10's adsorption energies of water and ammonia, with no vibrations, against 6 from thermal desorption off single faces of TiO2 and MgO: 24% off on average (our mark is 25%), and 5 are too large in size; the changes between them are 40% off (mark 50%), and 6 of 6 go the right way. This met our marks.", "r²SCAN+rVV10's surface energies with water, against 7 measured on powders: 62% off on average (our mark is 25%), and 0 are too large in size; the changes between them are 92% off (mark 50%), and 13 of 17 go the right way. This missed our marks.", "The crystals' ionisation energies in HSE06, one-shot or self-consistent, against 9 from photoemission on oxides and GaN: 7% off on average (our mark is 10%), and 3 are too large in size; the changes between them are 71% off (mark 50%), and 24 of 27 go the right way. This missed our marks.", "A search with twice the effort, from another seed, found a lower form, by over 0.02 J/m², in 3 of 34 films with an ending or moved ions that keep their phase. The largest gain was 0.09 J/m², or 8% of their mean surface energy.", "The records give the forms so found, but a film with no such start may have missed as much.", "With hydrogen on the faces, the levels depend on which of several nearly tied arrangements is lowest. In 33 of our first 94 watered films with several forms, those within 0.1 eV of each other differed by over 0.5 eV in the vacuum's step, and by up to 1.9 eV, or 30% of an ionisation energy.", "In PBEsol, Quantum ESPRESSO's energies for each area differ from VASP's by 1.1% on average, in 82 of our bare films.", "On average over the 306 of our bare Hf0.5Zr0.5O2 films that had both, one-shot HSE06 differs from self-consistent HSE06 by 0.2% in the energy for each area, +0.05 eV (+0.6%) in the ionisation energy and +0.13 eV (+2.4%) in the gap."], "doubts": ["Some of these results are doubtful; see the notes after them."], "thickness_at_the_crystal's_density_nm": 1.45, "r²SCAN+rVV10_phase": "Of the 96 bonds that its middle has as cut, it has broken 2, and it has made 0 new. As vectors they lie 0.20 Å from the crystal's, and have 92% of the differences between their lengths. The coordination there is 6.8. So it keeps its phase. It is only metastable, as another film that was found lies 0.17 eV a cell (11 meV per cation) lower in r²SCAN+rVV10, at the same lattice. Of the 96 bonds that that one's middle has as cut, it has broken 12, and it has made 0 new. As vectors they lie 0.43 Å from the crystal's, and have 142% of the differences between their lengths. The coordination there is 6.1. So it has left its phase, as it was cut. Of the compound's crystals that we calculated, each turned and strained to fit, the nearest to its middle is tetragonal (P4₂/nmc), with the atoms a root-mean-square 0.31 Å off, and the next is non-polar orthorhombic (Pbcn), at 0.33 Å. That is no close fit.", "energies": {"about": "The film's energy over that of its crystal and the gases, for the area of its two faces, so it's their mean. The cell takes up 2 H2O, as free molecules at 0 K.", "surface_energy_J_per_m2": {"r²SCAN+rVV10": 0.898, "r²SCAN": 0.681, "PBEsol": 0.618, "LDA": 0.745, "one-shot HSE06": 0.575, "spread_as_percent_of_the_main_value": 36}, "the_compound's_usual_phase": "monoclinic (P2₁/c)", "the_film's_energy_over_that_phase's_crystal_and_the_gases_meV_per_cation": {"r²SCAN+rVV10": 351.9, "r²SCAN": 308.9, "PBEsol": 283.5, "LDA": 297.7, "one-shot HSE06": 290.4}, "its_own_crystal's_part_of_that_meV_per_cation": {"r²SCAN+rVV10": 94.9, "r²SCAN": 114.1, "PBEsol": 106.6, "LDA": 84.7, "one-shot HSE06": 125.9}, "coverage": "2.73 × (H2O taken up) per nm²", "energy_of_the_change_from_the_bare_film_eV": {"for": "each (H2O taken up)", "r²SCAN+rVV10": -2.005, "r²SCAN": -1.932, "PBEsol": -1.828, "LDA": -2.039, "one-shot HSE06": -1.868, "methods_agree_on_the_sign": "yes"}}, "r²SCAN+rVV10_stress": {"about": "The film's stress beyond its crystal's, as the mean of its two faces. It's positive where a face would shrink, and x is along the cell's first axis.", "surface_stress_N_per_m": {"xx": -1.84, "yy": 2.69, "xy": -0.48}}, "levels_eV": {"the_top's_vacuum_over_the_bottom's": {"r²SCAN+rVV10": 0.22, "r²SCAN": 0.22, "PBEsol": 0.22, "LDA": 0.22}, "about_the_edges": "Against the vacuum beside each face. The film's own edges are its last filled and first empty levels, wherever in the film they lie. The crystal's edges are those of the bulk, placed by the mean potential at the middle layers' cations, so they leave out surface states and confinement.", "the_film's_own_edges": {"r²SCAN+rVV10": {"top": {"ionisation_energy": 7.57, "electron_affinity": 3.15}, "bottom": {"ionisation_energy": 7.35, "electron_affinity": 2.93}, "gap": 4.42}, "one-shot HSE06": {"top": {"ionisation_energy": 8.34, "electron_affinity": 2.64}, "bottom": {"ionisation_energy": 8.12, "electron_affinity": 2.42}, "gap": 5.7}}, "the_crystal's_edges": {"r²SCAN+rVV10": {"top": {"ionisation_energy": 8.0, "electron_affinity": 3.18}, "bottom": {"ionisation_energy": 7.78, "electron_affinity": 2.96}, "gap": 4.82}, "one-shot HSE06": {"top": {"ionisation_energy": 8.7, "electron_affinity": 2.67}, "bottom": {"ionisation_energy": 8.49, "electron_affinity": 2.45}, "gap": 6.04}}}, "r²SCAN+rVV10_structure": {"about": "Coordinations are Hoppe's effective ones, with their weighted bond lengths. An anion's charge is Bader's, with its hydrogens'. A face's anions are those down to 1.2 Å under its outer layer of cations.", "space_group_within_0.05_A": "P1", "its_cut_leaves_two_like_faces": true, "the_crystal": {"coordination": 6.7, "bond_A": 2.15, "bader_charge_e": 2.68, "anions": ["8 O on 4 cations at 2.22 Å, -1.34 e"]}, "layers_of_cations_from_the_top": {"coordination": [5.6, 6.1, 7.2, 6.4, 6.6, 7.1, 6.1, 5.6], "bond_A": [2.081, 2.11, 2.175, 2.137, 2.144, 2.171, 2.109, 2.082], "bader_charge_e": [2.64, 2.65, 2.69, 2.67, 2.68, 2.69, 2.65, 2.64]}, "spacings_between_them_A": [1.66, 1.879, 1.819, 1.79, 1.819, 1.862, 1.668], "their_changes_from_the_crystal's_percent": [-8.3, 3.8, 0.5, -1.1, 0.5, 2.9, -7.8], "each_face's_anions_and_any_foreign_ones_inside": {"top": ["3 O on 3 cations at 2.09 Å, -1.31 e", "2 OH on 1 cation at 1.96 Å, -0.63 e"], "bottom": ["3 O on 3 cations at 2.10 Å, -1.31 e", "2 OH on 1 cation at 1.95 Å, -0.63 e"]}, "cell_A": [[5.062, 0.0, 0.0], [0.0, 7.243, 0.0], [0.0, 0.0, 31.2]], "fractional_positions": {"H": "0.1724 0.8495 0.7759; 0.0973 0.5296 0.7658; 0.3758 0.2629 0.2401; 0.3173 0.5836 0.2241", "O": "0.0732 0.7713 0.7570; 0.0952 0.4006 0.7564; 0.7013 0.0806 0.7101; 0.1839 0.0723 0.6989; 0.7563 0.5815 0.6957; 0.2312 0.3717 0.6559; 0.2043 0.7834 0.6500; 0.6992 0.8635 0.6424; 0.7260 0.2985 0.6402; 0.2734 0.0969 0.5965; 0.7852 0.5866 0.5945; 0.2765 0.5500 0.5831; 0.8036 0.0649 0.5755; 0.2610 0.8433 0.5363; 0.7483 0.3526 0.5356; 0.2447 0.2950 0.5263; 0.7589 0.7914 0.5259; 0.7391 0.0904 0.4770; 0.2470 0.5920 0.4770; 0.7446 0.5385 0.4674; 0.2365 0.0409 0.4659; 0.7032 0.8257 0.4256; 0.2201 0.3352 0.4192; 0.7149 0.2956 0.4093; 0.2262 0.7886 0.4070; 0.7741 0.5839 0.3629; 0.7928 0.0305 0.3590; 0.2869 0.0994 0.3543; 0.2689 0.5054 0.3462; 0.7461 0.3133 0.3067; 0.3127 0.8075 0.3051; 0.7916 0.7979 0.2928; 0.3777 0.1373 0.2516; 0.4139 0.5067 0.2436", "Zr": "0.9493 0.3122 0.7034; 0.5130 0.5796 0.6429; 0.0057 0.8267 0.5886; 0.5056 0.0716 0.5317; 0.9924 0.3128 0.4741; 0.4951 0.5616 0.4146; 0.0328 0.8028 0.3492; 0.5532 0.0375 0.3014", "Hf": "0.9348 0.8502 0.7001; 0.4607 0.0886 0.6542; 0.0009 0.3243 0.5881; 0.4997 0.5743 0.5284; 0.9894 0.8154 0.4712; 0.4906 0.0587 0.4142; 0.9831 0.3049 0.3602; 0.5516 0.5707 0.3010"}}, "notes_on_the_results": {"doubts": ["No barrier towards the lower film was calculated, so this one may only rest on a shoulder on the way there.", "The bare film leaves this phase, so the energy of the change from it includes that, and is only rough. "]}, "run_times": ["a crystal's r²SCAN+rVV10 relaxation in VASP, with steps from PET-MAD, 5 runs (12 to 24 atoms): 246 to 776 s each on 16 vCPUs (AMD EPYC, Intel Xeon).", "a search of the faces with the learned potential PET-MAD, 5 runs (48 to 54 atoms): 213 to 435 s each on 16 vCPUs (AMD EPYC, Intel Xeon).", "a film's r²SCAN+rVV10 relaxation in VASP, with steps from PET-MAD, 18 runs (48 to 54 atoms): 244 to 2,304 s each on 16 vCPUs (AMD EPYC, Intel Xeon).", "relaxations with the learned potential PET-MAD, 6 runs (48 to 54 atoms): 65 to 165 s each on 8 vCPUs (AMD EPYC, Intel Xeon).", "a film's single points in VASP, in r²SCAN+rVV10, r²SCAN, PBEsol and the LDA, with Bader's charges by critic2, 2 runs (48 to 54 atoms): 567 to 810 s each on 16 vCPUs (AMD EPYC).", "a film's one-shot HSE06 single point in VASP, after one in r²SCAN+rVV10, 2 runs (48 to 54 atoms): 950 to 973 s each on 16 vCPUs (AMD EPYC, Intel Xeon).", "a crystal's single points in VASP, in r²SCAN+rVV10, r²SCAN, PBEsol and the LDA, with Bader's charges by critic2 (12 atoms): 160 s on 8 vCPUs (Intel Xeon).", "a crystal's one-shot HSE06 single point in VASP, after one in r²SCAN+rVV10, 3 runs (12 atoms): 203 to 254 s each on 8 vCPUs (AMD EPYC).", "a crystal's single points in VASP, in r²SCAN+rVV10, r²SCAN, PBEsol and the LDA, with Bader's charges by critic2, 2 runs (12 atoms): 192 to 322 s each on 16 vCPUs (AMD EPYC).", "a film's HSE06 single point in VASP, after one in r²SCAN+rVV10 (48 atoms): 4,397 s on 32 vCPUs (AMD EPYC).", "a crystal's HSE06 single point in VASP, after one in r²SCAN+rVV10 (12 atoms): 899 s on 32 vCPUs (AMD EPYC).", "a molecule's r²SCAN+rVV10 relaxation in VASP, and its single points in the other functionals (3 atoms): 457 s on 16 vCPUs (AMD EPYC)."]}